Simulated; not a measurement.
{"formula": "Ag2CuRhF6", "space_group": "P2_1/c", "property": "relaxed structure and formation energy", "method": {"name": "r²SCAN", "program": "dft", "known_error": "On oxides and halides in our tests, it missed measured formation enthalpies by 0.07 eV per atom and volumes by 1% on average. Its competing phases and elements may have used any of our builds. Put on one zero, their energies agreed within 0.13 meV per atom in nine of ten, but about one magnetic run in fifty ended in another state."}, "notes": ["A learned potential took the relaxation's first steps, and DFT finished it. No distortion of lower symmetry was looked for, except any that an order of spins or orbitals brings, so the crystal may be unstable against one.", "The hull is built from a list of measured and predicted phases of these elements, in the same method. Most of those were relaxed by a learned potential and then loosely by DFT, which in a few left the potential's cell as it was.", "In our tests the cohesive energies of 22 transition metals missed by 0.4 eV per atom on average, and a compound carries its elements' errors in proportion.", "A label such as F1 counts that element's sites, in the structure's order.", "The formation energy is relative to fcc Ag, fcc Cu, fcc Rh and F₂ molecules.", "Our list of phases has no other structure of this formula, so none was compared.", "r²SCAN puts Cu's and Ag's filled d levels too high, so such a compound's gap is typically 1 to 2 eV too narrow, and can close."], "caution": "Some of these results are doubtful; see the notes after them.", "values": {"formation_energy_eV_per_atom": -1.461, "energy_above_hull_meV_per_atom": 68, "cohesive_energy_eV_per_atom": 3.5, "band_gap_eV": 0.4, "gap_is_direct": false, "least_direct_gap_eV": 0.56, "density_g_per_cm3": 6.42, "volume_Å3_per_atom": 12.83, "magnetic_order": "none", "dimensions_of_bonding": 3, "is_polar": false, "nearest_neighbours_Å": {"Rh–F": 2.03, "Cu–F": 2.08, "Ag–F": 2.42}, "neighbours": {"Ag": "8 F at 2.42 to 2.84 Å [1 more F at 3.19 Å]", "Cu": "6 F (2 at 2.08, 2 at 2.10 and 2 at 2.11 Å) [CuF₆ octahedron]", "Rh": "6 F at 2.03 Å [RhF₆ octahedron]", "F1": "1 Rh at 2.03 Å, 1 Cu at 2.10 Å (Rh–F–Cu 153°) and 3 Ag (1 at 2.44, 1 at 2.69 and 1 at 2.80 Å)", "F2": "1 Rh at 2.03 Å, 1 Cu at 2.11 Å (Rh–F–Cu 152°) and 3 Ag (1 at 2.44, 1 at 2.68 and 1 at 2.84 Å)", "F3": "1 Rh at 2.03 Å, 1 Cu at 2.08 Å (Rh–F–Cu 151°) and 2 Ag at 2.42 and 2.57 Å"}, "shortest_distances_of_other_pairs_Å": {"Ag–Cu": 3.25, "Ag–Rh": 3.27, "Ag–Ag": 3.94, "Cu–Rh": 3.98}, "lowest_mixture_of_other_formulas": [{"formula": "RhF3", "space_group": "R-3c", "share_of_atoms": 0.4, "formation_energy_eV_per_atom": -1.811, "structure_is_from": "the Materials Project"}, {"formula": "Ag2F", "space_group": "P-3m1", "share_of_atoms": 0.3, "formation_energy_eV_per_atom": -0.847, "structure_is_from": "the Materials Project"}, {"formula": "CuF2", "space_group": "P2_1/c", "share_of_atoms": 0.3, "formation_energy_eV_per_atom": -1.833, "structure_is_from": "the Materials Project"}], "energy_above_that_mixture_meV_per_atom": 68}, "structure": {"cell": {"a": 5.7, "b": 5.65, "c": 9.772, "beta": 125.39}, "sites": [["Ag", "4e", 0.2386, 0.0431, 0.7483], ["Cu", "2a", 0, 0, 0], ["Rh", "2d", 0.5, 0, 0.5], ["F", "4e", 0.1694, 0.2041, 0.4561], ["F", "4e", 0.2507, 0.7121, 0.4531], ["F", "4e", 0.3422, 0.0126, 0.2531]], "relaxed_in": "r²SCAN", "before_relaxation": {"source": "a calculated one from the Alexandria database", "space_group": "P2_1/c", "cell": {"a": 5.789, "b": 5.749, "c": 9.968, "beta": 125.32}, "sites": [["Ag", "4e", 0.2395, 0.0421, 0.7488], ["Cu", "2a", 0, 0, 0], ["Rh", "2d", 0.5, 0, 0.5], ["F", "4e", 0.1679, 0.2033, 0.4568], ["F", "4e", 0.2507, 0.711, 0.453], ["F", "4e", 0.3416, 0.0155, 0.2535]]}}, "notes_on_the_results": {"notes": ["With a gap as narrow as this crystal's, r²SCAN can put the wrong valley lowest, as it does in Ge.", "Through its 8 F, Ag shares faces with 1 Cu and 1 Rh, edges with 4 Ag, 2 Cu and 2 Rh, and corners with 6 Ag, 1 Cu and 1 Rh. Through its 6 F, Cu shares faces with 2 Ag, edges with 4 Ag, and corners with 2 Ag and 6 Rh. Through its 6 F, Rh shares faces with 2 Ag, edges with 4 Ag, and corners with 2 Ag and 6 Cu.", "No lower state came from starting with parallel or opposed spins.", "The band gap is indirect, from the zone-boundary point k = (0, 0.5, 0.5) to Γ. The least direct gap lies at Γ. Here k is in the reciprocal axes of the conventional cell."]}, "run_times": {"relaxation_and_ground_state": ["The learned potential PET-MAD, first guess at the structure, which DFT may not use (20 atoms): 13 s on 4 vCPUs (AMD EPYC).", "r²SCAN single point, 2 runs (20 atoms): 12 s (72 k-points, light settings) and 20 s (36 k-points, spin-polarised) on 4 vCPUs (AMD EPYC).", "r²SCAN single point, 3 runs (20 atoms): from 12 s (150 k-points) to 18 s (72 k-points, spin-polarised, light settings) on 16 vCPUs (AMD EPYC), summing to 44 s.", "r²SCAN relaxation (20 atoms, 72 k-points, 6 steps): 14 s on 16 vCPUs (AMD EPYC).", "r²SCAN single point with band energies, 2 runs (20 atoms, 96 k-points): 12 s (bands at 45 k-points) and 23 s (bands at 161 k-points) on 16 vCPUs (AMD EPYC).", "Together these used 28 vCPU-minutes."]}}